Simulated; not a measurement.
{"formula": "MnSb2O6", "space_group": "P321", "property": "magnetic ordering temperature, exchange couplings and magnons", "method": {"name": "r²SCAN+U (U = 1.7 eV on Mn) fit to collinear orders' energies, with a classical Monte Carlo", "program": "The DFT code and UppASD 6.0.2", "known_error": "On oxides and fluorides with a U it was mostly too low, and came within a quarter of the measured ordering temperature for 7 of 9 in our first test but only 1 of 11 in a second, where it gave 0.1 to 2 times the measured one, and it was far too high for a ferromagnetic iodide."}, "notes": ["These values belong to the calculated collinear order, which may well not be the real one, and another order would have others.", "The couplings are from the energies of collinear orders, with the relaxed crystal held. 14 runs were made, in cells of up to 54 atoms. The k-meshes have 16 to 36 points.", "The model leaves out anisotropy, which can hold a collinear order against a small gain.", "The Curie–Weiss temperature is much rougher than an ordering temperature, and can have the wrong sign where couplings compete.", "A coupling's neighbours are the number of such pairs that an atom of its first site has, on average.", "With the same couplings, quantum spins S would have mean-field and Curie–Weiss temperatures (S + 1)/S times as large as these classical ones.", "With a U the couplings and magnons may still be too strong. Classical spins order too low, which can hide that in the temperature.", "The values leave out spin–orbit coupling.", "The remaining notes are on the crystal's structure and ground state.", "In our tests on oxides of divalent Mn or Ni, the gap in r²SCAN with a U was mostly too narrow, by up to 1.8 eV.", "r²SCAN+U can choose the wrong magnetic order, or give one to a crystal that really has none."], "caution": "Some of these results are doubtful; see the notes after them.", "structure": {"cell": {"a": 8.84, "c": 4.737}, "sites": [["Mn", "3e", 0.3681, 0, 0], ["Sb", "1a", 0, 0, 0], ["Sb", "2d", "1/3", "2/3", 0.4934], ["Sb", "3f", 0.6954, 0, 0.5], ["O", "6g", 0.104, 0.2128, 0.2366], ["O", "6g", 0.1174, 0.589, 0.2711], ["O", "6g", 0.2206, 0.7752, 0.7184]], "relaxed_in": "r²SCAN+U (U = 1.7 eV on Mn)", "starting_structure": "a measured one from the Crystallography Open Database"}, "values": {"curie_temperature_K": null, "mean_field_temperature_K": null, "curie_weiss_temperature_K": -28, "model_keeps_the_order": false, "magnon_bandwidth_meV": null, "mean_spins_with_what_they_induce_μB": {"Mn": 5.0}, "chief_couplings": [{"pair": "Mn–Mn", "distance_Å": 4.74, "neighbours": 2, "spins": "parallel", "J_meV": -0.34}, {"pair": "Mn–Mn", "distance_Å": 4.86, "neighbours": 4, "spins": "67% opposed", "J_meV": -0.37}, {"pair": "Mn–Mn", "distance_Å": 5.64, "neighbours": 2, "spins": "67% opposed", "J_meV": -0.3}, {"pair": "Mn–Mn", "distance_Å": 6.79, "neighbours": 4, "spins": "67% opposed", "J_meV": -0.93}, {"pair": "Mn–Mn", "distance_Å": 7.36, "neighbours": 2, "spins": "67% opposed", "J_meV": -0.3}, {"pair": "Mn–Mn", "distance_Å": 8.84, "neighbours": 6, "spins": "parallel", "J_meV": -0.04}]}, "measured": ["The measured magnetic order is antiferromagnetic, in a cycloid with k = (0, 0, 0.182), at 2 K, by neutron diffraction, on a single crystal (Chan et al., arXiv:2207.10977, 2022).", "The measured Néel temperature is 11.9 K, by neutron diffraction, on a powder (Chan et al., arXiv:2207.10977, 2022).", "The measured Weiss temperature is −19.6 K, from the magnetic susceptibility, on a powder (quoted by Chan et al., arXiv:2304.05732, 2023).", "A real order can be non-collinear, or repeat over a longer distance than any of the few arrangements that are calculated.", "A measured Weiss temperature is the intercept of a fit, and depends on the range that is fitted and on the crystal field as well as on the exchange.", "Measured: Curie-Weiss temperature -19.6 K (from the magnetic susceptibility, on a powder)."], "ground_state": {"method": "r²SCAN+U", "program": "dft", "energy_above_hull_meV_per_atom": 0, "magnetic_order": "ferrimagnetic", "kind_of_order_is_decided_in_this_method": false}, "notes_on_the_results": {"notes": ["They are fitted to E = −Σ J e·e over pairs of unit vectors, so a positive J favours parallel spins. There are 7 couplings, out to 8.8 Å, which take in those of longer bonds. The fit has no separate term for 2 bonds within that reach. The fit misses the energies by 0.00 meV per spin, where those energies span 5.0 meV per spin. One of the orders lies 0.76 meV per spin below the calculated order.", "All of one atom's couplings add up to: Mn +1.21 meV. In such a sum each counts as positive where it favours this order. In the model, parallel spins lie 4.3 meV per spin above this order, with the structure held.", "Cooled in UppASD, the model ends in a spiral or canted state, 1.8 meV per spin below this order. That gain is 74.9% of the cooled state's energy. In that state the Mn–Mn pairs at 4.86 Å that are parallel in this order have a mean cosine of −0.50, and the Mn–Mn pairs at 6.79 Å that are parallel in this order have a mean cosine of −0.98.", "In a classical Monte Carlo (UppASD) the cooled state orders at 14 K, against 19 K in mean field. Since that state isn't the collinear order that was calculated, neither of its temperatures is given as a value. In a ferrimagnet the Curie–Weiss temperature describes only the susceptibility far above the transition, and says little about the transition itself.", "The remaining notes are on the crystal's structure and ground state.", "The magnetic order is undecided, since the lowest states are too close to rank with confidence.", "The gap depends on the order: in r²SCAN+U and on the same k-points, another state, with opposed spins and no net moment, has a gap that is 0.20 eV wider."]}, "run_times": {"this_property": ["r²SCAN+U single point, 13 runs (spin-polarised): from 16 s to 42 s (both of those: 54 atoms, 16 k-points) on 16 vCPUs (AMD EPYC), summing to 5.3 min.", "r²SCAN+U single point (27 atoms, 36 k-points, spin-polarised): 40 s on 4 vCPUs (AMD EPYC).", "UppASD, classical Heisenberg Monte Carlo temperature scan with the model's ground state (3 spins and 30 couplings per cell, supercells of some thousands of spins): 34 s on 16 vCPUs (AMD EPYC).", "Together these used 97 vCPU-minutes."]}}